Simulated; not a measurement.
{"formula": "CaTiTeO6", "space_group": "P312", "property": "point defect", "of": {"defect": "Al on Ti's site"}, "method": {"name": "r²SCAN supercell at one k-point, searched from several starting structures in PBEsol, relaxed in VASP, given its energies by single points in our DFT code, corrected for its size, and set against HSE06's band edges", "program": "VASP 6.6.1 for the supercells' structures, with our DFT code for their energies, our DFT code for the band edges and the permittivity, and pydefect 0.10.1 for the correction", "known_error": "Twenty-four acceptors' levels were 0.26 eV from measured ones on average, and mostly too deep, and localised holes were up to 0.8 eV too deep; formation energies were 0.5 eV off for Schottky and Frenkel pairs, nearly all in halides, and a like calculation of neutral oxygen vacancies was 0.8 eV off. All those tests but the oxygen vacancies' had VASP's energies for the supercells, and not our DFT code's. The cells weren't relaxed again in our DFT code, which would usually change the energies only slightly. A capture's relaxation and emission peak are more sensitive to that."}, "notes": ["Charges from +3 to −1 were calculated, in a supercell of 72 atoms whose images lie 10.0 Å apart. There, at one mean-value k-point, away from Γ, VASP relaxed 16 defect structures with PBEsol, and then, with r²SCAN, the best at each charge that the defect held. A relaxation stops, often at its first step in the second functional, once it is predicted to gain under 4 meV more in the first or 8 meV in the second, and that gain is counted. One that runs out of steps may have up to 50 meV left. The size correction (after Kumagai and Oba) uses a static permittivity of 9.3 to 15.8 by axis.", "Each charge's spin was chosen at a k-point that splits degenerate levels, and in PBEsol unless another came close there, so a higher one may be the true one. Only the nearest neighbours are listed, so longer bonds may be left out. In such a compound of Ti, HSE06's gap may be too wide as well as too narrow, and the levels' depths err with it. The edges' error also passes into the formation energies of charged states, and of those with a shallow or localised carrier.", "The remaining notes are on the crystal's structure and ground state.", "In a wide-gap oxide of Ti, V, Nb, Ta, Mo or W, the gap in r²SCAN is typically 0 to 15% below the measured edge of absorption, by our tests."], "caution": "Some of these results are doubtful; see the notes after them.", "structure": {"cell": {"a": 5.16, "c": 5.007}, "sites": [["Ca", "1a", 0, 0, 0], ["Ti", "1d", "1/3", "2/3", 0.5], ["Te", "1f", "2/3", "1/3", 0.5], ["O", "6l", 0.3758, 0.0061, 0.7131]], "relaxed_in": "r²SCAN", "starting_structure": "a calculated one, made by putting other elements into a structure from the Materials Project or the Crystallography Open Database and relaxing it with the learned potential PET-OMat"}, "values": {"host_band_gap_eV": 4.29, "stable_charges": [1, 0, -1], "transition_levels": [{"charges": "+1/0", "above_valence_band_eV": null, "below_conduction_band_eV": null}, {"charges": "0/-1", "above_valence_band_eV": 1.53, "below_conduction_band_eV": 2.76, "kind": "hole localised at the defect"}], "formation_energy_with_fermi_level_at_valence_band_top_eV": {"+1": null, "0": 1.47, "-1": 3.0}, "formation_energy_with_fermi_level_in_mid_gap_eV": 0.86, "growth_for_these_energies": {"favours_the_defect": "most", "chemical_potentials_from_elements_at_0_K_eV": {"Al": -6.68, "Ti": -7.9}, "in_equilibrium_with": ["O₂ gas at 1000 K and 1 bar", "solid Al₂TeO₆ (structure by analogy)", "solid Ca₃TeO₆ from the Materials Project", "solid Ca₅Te₃O₁₄ from the Materials Project"]}, "unpaired_electrons": {"+1": 2, "0": 1, "-1": 0}, "capture_of_a_carrier": {"charge_before": 0, "captures": "electron", "zero_phonon_line_eV": 2.76, "relaxation_energy_eV": 1.24, "mean_phonon_energy_meV": 62, "huang_rhys_factor": 20.2, "classical_barrier_to_nonradiative_capture_eV": 0.46, "emission_peak_if_radiative_eV": 1.52, "emission_width_at_300_K_eV": 0.71}}, "ground_state": {"method": "r²SCAN", "program": "our DFT code", "energy_above_hull_meV_per_atom": 0, "magnetic_order": "none"}, "notes_on_the_results": {"notes": ["Aligned by the mean electrostatic potential, HSE06's valence-band top lies 0.78 eV below r²SCAN's, and its conduction-band bottom 0.46 eV above r²SCAN's, whose gap is 3.06 eV with the supercell's settings. These values leave out spin–orbit coupling, which hardly changes the ground state's gap. Unless it is said below, a deep level stays put while those edges move, so its depth changes by that edge's shift.", "The formation energies and levels are from single points in our DFT code with r²SCAN, at the same k-point, on the structures that VASP relaxed: the perfect cell's and the defect's at charges of +2, +1, 0 and −1, and also as the trapped hole distorts it. The elements' energies are our DFT code's too, as the chemical potentials are. The structures, the spins, the orbitals that decide which states count and the relaxation that follows a capture are VASP's. So are r²SCAN's own gap and band edges above, and the energy by which the perfect crystal traps a carrier, which therefore compares only roughly with the energies here.", "At the level (0/−1) the hole is localised on a pair of O that were 2.81 Å apart. Its energy is taken from the orbital that it empties, in the distorted cell with that orbital filled, since r²SCAN would spread it out, and moves with the valence-band top from r²SCAN to HSE06.", "At a charge of −1, it has 6 O at 1.93 Å, where Ti had 6 O at 1.97 Å. At a charge of +1, with two unpaired electrons and 69% of the atoms' spin on four O, it has 6 O at 1.89 to 1.92 Å, where Ti had 6 O at 1.97 Å. At a charge of 0 the defect has the localised hole. It is shared by two O, which close from 2.81 to 2.50 Å and hold 58% and 31% of its orbital.", "At a charge of 0 the defect can capture an electron from the conduction-band bottom, which frees 2.76 eV. The atoms then move, by 2.4 amu^½ Å in mass-weighted distance, and give 1.24 eV to phonons, so the emission peaks at 1.52 eV. Of that relaxation, 0.39 eV is the correction for the cell's size, mostly for the ions' polarisation beyond it. The motion and its forces are only those within the cell. By the forces that set off that motion, the phonons' mean energy is 62 meV, and so the Huang–Rhys factor is 20. That makes the band 0.65 eV wide at half its height in the cold, and 0.71 eV at 300 K. The two states' parabolas cross 0.46 eV up, which is the classical barrier to capture without light. Any error in HSE06's gap passes into these energies. Stiff modes rule the phonons' mean energy, so the Huang–Rhys factor is a lower bound. In our tests in GaN, this method's emission peaks were 0.15 to 0.9 eV too low.", "At a charge of +1 the second hole comes out 1.14 eV less deep than the first, but from plain r²SCAN, which tends to spread such carriers. So that charge may well lie lower, and its energy and levels aren't settled. By this method a hole also traps itself in the perfect crystal, by 0.71 eV, so no more than the rest of its depth binds it to the defect.", "These numbers aren't settled, and are only for information. With the Fermi level at the valence-band top, the formation energy came out at 1.08 eV at a charge of +1. Counted from the valence-band top, the runs put the level (+1/0) at 0.40 eV.", "O₂ is taken as no richer than at 1000 K and 1 bar, and all else is at 0 K. With the Fermi level less than 1.29 eV below the conduction-band bottom its energy is below zero, so it would form until it had pushed the Fermi level back."]}, "run_times": {"this_property": ["Our DFT code, r²SCAN single point (9 atoms, 96 k-points): 6 s on 4 vCPUs (AMD EPYC).", "Our DFT code, HSE06 single point with band energies (9 atoms, 4×4×4 k-mesh, bands at 2 k-points): 20 s on 16 vCPUs (AMD EPYC).", "Our DFT code, r²SCAN single point with band energies (9 atoms, 6×6×6 k-mesh, bands at 4 k-points): 8 s on 4 vCPUs (AMD EPYC).", "Our DFT code, r²SCAN DFPT Γ-point phonons, permittivity and Born charges with their ground state (9 atoms, 96 k-points, further k-points of its own for the field's response): 18 s on 16 vCPUs (AMD EPYC).", "pydefect, finite-size charge corrections, 25 runs: 2 to 3 s each on 4 vCPUs, summing to 53 s.", "Our DFT code, r²SCAN single point, 6 runs (72 atoms, 1 k-point): from 14 s (charged cell) to 1.7 min (spin-polarised) on 4 vCPUs (Intel Xeon), summing to 4.7 min.", "Our DFT code, r²SCAN single point with band energies (9 atoms, 6×6×6 k-mesh, bands at 18 k-points): 12 s on 4 vCPUs (Intel Xeon).", "Its runs, timed or not, include those on the perfect crystal, and any on an element, but not those behind its hull of competing phases."]}}